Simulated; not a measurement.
{"formula": "CsRbCdSn", "space_group": "P2_1/m", "property": "spin–orbit splittings at the band edges", "method": {"name": "r²SCAN with spin–orbit coupling", "program": "dft", "known_error": "In our tests on 11 semiconductors with no atom heavier than tellurium, r²SCAN's split-off energies were typically 5% under the measured ones (in Carrier and Wei, arXiv:cond-mat/0403409), while its gaps are usually too narrow, and its spin splittings have had only one test against measurement (Sakano et al., arXiv:1205.3005)."}, "notes": ["The bands, and so the gap, were made self-consistent with spin–orbit coupling, with no atom moved.", "The crystal has an inversion, which with time reversal keeps every level twofold, so no band's spins are split.", "Coordinates of k are in the reciprocal axes of the conventional cell."], "caution": "The crystal's structure or ground state is in some doubt; see the notes after the results.", "structure": {"cell": {"a": 7.102, "b": 6.832, "c": 7.635, "beta": 106.88}, "sites": [["Cs", "2e", 0.4587, 0.25, 0.82], ["Rb", "2e", 0.8057, 0.25, 0.4934], ["Cd", "2a", 0, 0, 0], ["Sn", "2e", 0.2301, 0.25, 0.2619]], "relaxed_in": "r²SCAN", "starting_structure": "a calculated one from the Open Quantum Materials Database"}, "values": {"r²SCAN_gap_without_the_coupling_eV": 0.43, "r²SCAN_gap_with_the_coupling_eV": 0.44, "valence_top_at": "near k = (0.29, 0, −0.54)", "conduction_bottom_at": "Γ", "valence_spin_splitting_meV": 0, "valence_spin_splitting_coefficient_α_eV_Å": 0, "conduction_spin_splitting_meV": 0, "conduction_spin_splitting_coefficient_α_eV_Å": 0}, "ground_state": {"method": "r²SCAN", "program": "dft", "energy_above_hull_meV_per_atom": 0, "magnetic_order": "none"}, "notes_on_the_results": {"notes": ["Without the coupling, neither edge is a threefold level that lies clear of the other bands, so no split-off energy is given.", "The remaining notes are on the crystal's structure and ground state.", "In r²SCAN, a gap as narrow as this crystal's is often half the real one, or less."]}, "run_times": {"this_property": ["r²SCAN+SOC single point with band energies (8 atoms, 40 k-points, with a search for the band edges over many further k-points): 13 s on 16 vCPUs (AMD EPYC)."]}}